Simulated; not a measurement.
{"fragment": "H2O", "formula": "H2O", "covered_by": "O*, 8 in the cell, or 7.9 a nm²", "face": "Ru(0001)", "about": "Part of a network of reactions for the thermal atomic layer deposition of Ru on itself. The slab was cut from the crystal at rev-vdW-DF2's lattice (a = 2.711, c = 4.276 Å), and is 6.4 Å thick, with its lowest 50% of atoms held. In rev-vdW-DF2's tests of this slab with Cl, CO and an adatom, a finer k-mesh than the energies' moved an energy of adsorption by up to 0.01 eV (0.5%), a wider cell (where the site was the same) by 0.01 eV (0.6%), and more held layers by 0.07 eV (3.3%), where the percentages are of those energies' mean size.", "method": "Plane-wave PAW DFT in our DFT code. rev-vdW-DF2 made the structures and vibrations, from starts that learned potentials proposed, and r²SCAN+rVV10, optB88-vdW and RPBE are single points on those structures. optB88-vdW is close kin to rev-vdW-DF2, so their agreement shows little. RPBE has no dispersion, so it binds large fragments too weakly, to the slab and to each other. A star marks what is adsorbed. Energies are electronic, with no zero-point energy unless they say so. PET-MAD ran with D3 dispersion. The slab is Ru64, with its lowest 32 atoms held, in a cell of 1.02 nm² by 22.5 Å, with a dipole correction. Its k-mesh is 2×2 shifted for structures and 3×3 shifted for energies, which are extrapolated from a Gaussian smearing of 0.2 eV. Each energy had a search for lower electronic states. rev-vdW-DF2's also tested for a magnet, and the other methods have spin only where it found one. In a bond or a structure the slab's atoms are marked (s) and the layer's (l), and z is from the slab's highest atom under the layer alone. Atoms count as bonded within 1.22 times the sum of their covalent radii plus 0.1 Å, and hollows of different stacking aren't told apart. Wavenumbers are with the slab held still, so by the reduced mass the stretch of a bond to one of its atoms is too low, by up to about half where that atom is much the lighter. The layer is held still too, so the stretch of a heavy atom's bond to one of its light atoms can be several times too low. The layer's copies are spectators, and whatever the equation names is added to them. Every structure has that same count, which stay whole on the slab but are arranged anew, and its energy is taken against the layer alone, as its own search arranged it, which needn't be the lowest way. What is added can squeeze the spectators into the rest of a small cell, which can cost more than on a wide face at this coverage. Only a metal atom that is added, bare or in a complex, may bond to spectators, and not if one of its ligands is their like. Any other bond to one counts as another species, and so as another step. Whether such a layer would form, or last at a process's temperature, isn't tested here.", "the_layer_alone_in_rev-vdW-DF2": {"copies_by_their_bonds": {"O to 3 Ru": 8}}, "known_errors": ["Against 9 binding energies of H, O and small molecules on Ru, Rh and Ir, derived from measurements, the mean absolute error was 0.33 eV (29% of the mean size) in rev-vdW-DF2, 0.49 (43%) in r²SCAN+rVV10, 0.33 (29%) in optB88-vdW and 0.29 (25%) in RPBE. In rev-vdW-DF2, all of them were too strong. RPBE's error is mostly that of NH₃ and two alkanes, which it binds too weakly or not at all. In rev-vdW-DF2, 7 differences between them of over 0.2 eV (0.61 on average) were 25% off, and 100% had the right sign. So rev-vdW-DF2 missed our pass mark (0.2 eV and 25%, with differences under 50% off and 85% right in sign). Trends between faces are barely tested. No measured case had a halogen, a precursor or a large ligand, or was on Mo or a compound.", "That check is of clean faces. Among spectators only two values were checked, water's binding among O on Ru and CO's barrier to burning among O on Rh (with 0.44 of a layer, against the measured 0.5), and the mean absolute error was 0.18 eV (20% of the mean size) in rev-vdW-DF2, 0.33 (37%) in r²SCAN+rVV10, 0.18 (21%) in optB88-vdW and 0.27 (30%) in RPBE. These are too few for a pass.", "A lower arrangement may exist. A fragment that is no step's reactant has seldom had such a start.", "Of 161 random states and tops on covered faces, a search twice as long from another seed found one lower by over 0.1 eV for 29 (18%), by 1.12 eV at most, and only a higher one for 25. It found one for 1 of the 2 that had none.", "In 14 random cases with no spin in the narrower cells, VASP's r²SCAN+rVV10 gave the saddles' heights over their two ends within 0.008 eV of this program's on average (1.0% of their mean size), and 0.04 eV at worst."], "search": "The learned potential PET-MAD relaxed 56 starts, and then 32 changes to the lowest. Another learned potential relaxed the lowest again. DFT relaxed 3 of the proposed structures.", "reaction": "H2O(g) → H2O*", "its_energy_eV": {"covered": {"rev-vdW-DF2": -0.75, "r²SCAN+rVV10": -0.94, "optB88-vdW": -0.77, "RPBE": -0.26, "range": "0.68 eV, 100% of their mean size (0.19 eV without RPBE)", "signs": "agree"}, "clean": {"rev-vdW-DF2": -0.61, "r²SCAN+rVV10": -0.74, "optB88-vdW": -0.61, "RPBE": -0.17}}, "rise_from_the_clean_face_eV": {"rev-vdW-DF2": -0.14, "r²SCAN+rVV10": -0.2, "optB88-vdW": -0.16, "RPBE": -0.09, "range": "0.11 eV, 75% of their mean size (0.06 eV without RPBE)", "signs": "agree"}, "in_rev-vdW-DF2": {"bonded": "O to 1 Ru", "bonded_on_the_clean_face": "O to 1 Ru", "bonds_to_the_slab_Å": {"O1–Ru(s)": [2.24]}, "own_bonds_Å": {"O1–H2": 0.98, "O1–H3": 0.98}, "bader_charge_e": 0.1, "bader_charges_e": {"O1": -1.09, "H2": 0.59, "H3": 0.59}, "work_function_eV": {"the_layer_alone": 6.06, "with_it": 5.49}, "wavenumbers_cm-1": "106 133 274 279 568 652 1558 3518 3613", "to_the_nearest_spectators_Å": ["H3–O(l) 2.33", "H2–O(l) 2.40", "O1–O(l) 3.23"], "structure_Å": "O1 0.00 0.00 2.13; H2 0.05 0.93 2.43; H3 0.84 -0.42 2.40; Ru(s) -0.09 -0.02 -0.12; O(l) 2.47 -1.56 1.18; O(l) -0.10 2.99 1.19; O(l) -2.66 -1.54 1.14"}, "run_times": ["a search for a fragment's layers with the learned potential PET-MAD (82 atoms): 707 s on 16 vCPUs (AMD EPYC).", "anneals by molecular dynamics, and relaxations with a learned potential, and not DFT (72 atoms): 100 s on one shared H100.", "relaxations with a learned potential, and not DFT, 2 runs (72 to 75 atoms): 1 s each on one shared H100.", "rev-vdW-DF2 relaxation of a slab in our DFT code, 7 runs (72 to 75 atoms): 32 to 58 s each on 16 vCPUs (AMD EPYC).", "rev-vdW-DF2 single point on a slab in our DFT code, with a search for lower electronic states, 3 runs (72 to 75 atoms): 19 to 259 s each on 16 vCPUs (AMD EPYC).", "a search for a fragment's poses with the learned potential PET-MAD (67 atoms): 61 s on 16 vCPUs (AMD EPYC).", "a search for a fragment's poses among spectators with the learned potential PET-MAD (75 atoms): 114 s on 16 vCPUs (AMD EPYC).", "r²SCAN+rVV10 single point on a slab in our DFT code, with a search for lower electronic states, 2 runs (72 to 75 atoms): 129 to 170 s each on 16 vCPUs (AMD EPYC).", "optB88-vdW single point on a slab in our DFT code, with a search for lower electronic states, 2 runs (72 to 75 atoms): 36 to 43 s each on 16 vCPUs (AMD EPYC).", "RPBE single point on a slab in our DFT code, with a search for lower electronic states, 2 runs (72 to 75 atoms): 29 to 35 s each on 16 vCPUs (AMD EPYC).", "rev-vdW-DF2 force constants of an adsorbate by finite differences in our DFT code (75 atoms): 244 s on 16 vCPUs (AMD EPYC)."]}